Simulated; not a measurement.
{"formula": "CuGaS2", "space_group": "I-42d", "property": "pair of antisites", "of": {"defect": "Cu and Ga on each other's sites", "charge": 0}, "method": {"name": "r²SCAN supercell, relaxed in a fixed cell", "program": "dft", "known_error": "It wasn't checked against measurement; in seven tests a larger cell changed it by up to 0.34 eV, and may change it by more where the two atoms aren't neighbours or leave their sites."}, "notes": ["Two nearby atoms of unlike elements, from among Cu and Ga, were exchanged in a supercell of 64 atoms that repeats every 10.6 Å, and all atoms were relaxed in the fixed cell.", "Only the neutral defect was calculated, though in a crystal with a gap a charged one may cost less.", "The remaining notes are on the crystal's structure and ground state.", "r²SCAN puts Cu's and Ag's filled d levels too high, so such a compound's gap is typically 0.6 to 1.1 eV too narrow, and can close."], "values": {"energy_to_exchange_two_nearby_atoms_eV": 1.23}, "structure": {"cell": {"a": 5.319, "c": 10.513}, "sites": [["Cu", "4a", 0, 0, 0], ["Ga", "4b", 0, 0, 0.5], ["S", "8d", 0.2501, 0.25, 0.125]], "relaxed_in": "r²SCAN", "starting_structure": "a measured one from the Crystallography Open Database"}, "ground_state": {"method": "r²SCAN", "program": "dft", "energy_above_hull_meV_per_atom": 0, "magnetic_order": "none"}, "notes_on_the_results": {"notes": ["The cheapest pair is Cu–Ga (3.76 Å), whose exchange takes 1.23 eV.", "The mean distance to the atoms that were nearest to each site goes from 2.29 to 2.31 Å with Ga on Cu's site and from 2.29 to 2.27 Å with Cu on Ga's site.", "The crystal's gap in r²SCAN is 1.25 eV, and the swap leaves no level deep in it, and no free electrons or holes. Its filled levels lie up to about 0.2 eV above the valence band.", "A learned potential (PET-OMat) gave DFT its first guesses, and found no other low minimum by pushing the atoms around this pair, leaving aside any in which it goes back. Also relaxed: Cu–Ga (3.74 Å), 0.01 eV higher."]}, "run_times": {"this_property": ["The learned potential PET-OMat, relaxations of a supercell with an antisite pair (64 atoms, 2 defect positions): 22 s on 16 vCPUs (AMD EPYC).", "r²SCAN relaxation in a fixed cell, 3 runs (64 atoms, 9 k-points, 4 steps): 2.0 to 5.2 min each on 16 vCPUs, summing to 12 min.", "r²SCAN single point, 6 runs (64 atoms): from 95 s to 2.3 min (both of those: 16 k-points) on 16 vCPUs, summing to 12 min.", "r²SCAN single point, 2 runs (8 atoms): 3 s (72 k-points) and 4 s (128 k-points) on 4 vCPUs (AMD EPYC).", "Together these used 6.4 vCPU-hours.", "Its runs, timed or not, include those on the perfect crystal."]}}